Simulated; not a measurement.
{"formula": "Sc2S3", "space_group": "C2/m", "property": "point defect", "of": {"defect": "N on S's site", "site": ["S", "4i", 0.2622, 0, 0.7556]}, "method": {"name": "r²SCAN supercell at one k-point, searched from several starting structures in PBEsol, corrected for its size, and set against HSE06's band edges", "program": "VASP 6.6.1, with our DFT code for the band edges and the permittivity, and pydefect 0.10.1 for the correction", "known_error": "Twenty-four acceptors' levels were 0.26 eV from measured ones on average, and mostly too deep; formation energies were 0.5 eV off for Schottky and Frenkel pairs, nearly all in halides, and a like calculation of neutral oxygen vacancies was 0.8 eV off."}, "notes": ["Charges from +1 to −1 were calculated, in a supercell of 50 atoms whose images lie 10.4 Å apart. There, at one mean-value k-point, away from Γ, VASP relaxed eleven defect structures with PBEsol, and then, with r²SCAN, the best at each charge that the defect held. A relaxation stops, often at its first step in the second functional, once it is predicted to gain under 4 meV more in the first or 8 meV in the second, and that gain is counted. One that runs out of steps may have up to 50 meV left. The size correction (after Kumagai and Oba) uses a static permittivity of 20 to 22 by axis. Of two sites it is on the one that is lowest at a charge of −1, by 0.00 eV in PBEsol. Its other charges were started only there, and on another site its levels may differ.", "N₂ is taken as no richer than at 1000 K and 1 bar, and all else is at 0 K.", "Only the nearest neighbours are listed, so longer bonds may be left out.", "The remaining notes are on the crystal's structure and ground state.", "The gap in r²SCAN is typically 20 to 30% too narrow, by our tests."], "caution": "Some of these results are doubtful; see the notes after them.", "structure": {"cell": {"a": 6.404, "b": 11.076, "c": 6.37, "beta": 109.55}, "sites": [["Sc", "2a", 0, 0, 0], ["Sc", "2d", 0, 0.5, 0.5], ["Sc", "4g", 0, 0.3328, 0], ["S", "4i", 0.2622, 0, 0.7556], ["S", "8j", 0.2487, 0.338, 0.7595]], "relaxed_in": "r²SCAN", "starting_structure": "a calculated one from the Materials Project"}, "values": {"host_band_gap_eV": 1.92, "stable_charges": [1, -1], "transition_levels": [{"charges": "+1/-1", "above_valence_band_eV": 0.33, "below_conduction_band_eV": 1.58}], "formation_energy_with_fermi_level_at_valence_band_top_eV": {"+1": 1.91, "-1": 2.57}, "formation_energy_with_fermi_level_in_mid_gap_eV": 1.61, "growth_for_these_energies": {"favours_the_defect": "most", "chemical_potentials_from_elements_at_0_K_eV": {"N": -1.03, "S": -1.44}, "in_equilibrium_with": ["N₂ gas at 1000 K and 1 bar", "solid ScN from the Materials Project"]}}, "ground_state": {"method": "r²SCAN", "program": "our DFT code", "energy_above_hull_meV_per_atom": 0, "magnetic_order": "none"}, "notes_on_the_results": {"notes": ["Aligned by the mean electrostatic potential, HSE06's valence-band top lies 0.30 eV below r²SCAN's, and its conduction-band bottom 0.29 eV above r²SCAN's, whose gap is 1.32 eV with the supercell's settings. Unless it is said below, a deep level stays put while those edges move, so its depth changes by that edge's shift.", "The level (+1/−1) takes more than one electron at once (negative U), and there the charge 0 lies 0.18 eV higher with its hole self-trapped (and its self-interaction taken out).", "At a charge of −1, it has 4 Sc at 2.11 to 2.17 Å, where S had 4 Sc at 2.57 to 2.64 Å, and lies 0.5 Å off the site, and one Sc atom has moved 0.7 Å towards the defect's site. At a charge of +1, it has 1 S at 1.80 Å and 3 Sc at 2.13 to 2.29 Å, where S had 4 Sc at 2.57 to 2.64 Å (of which 1 Sc is now 3.48 Å away), and lies 1.3 Å off the site.", "The following capture's numbers are only for information, and aren't settled, since one of its two states is never stable. At a charge of 0 the defect can capture an electron from the conduction-band bottom, which frees 1.76 eV. The atoms then move, by 2.1 amu^½ Å in mass-weighted distance, and give 0.47 eV to phonons, so the emission peaks at 1.30 eV. Of that relaxation, 0.17 eV is the correction for the cell's size, mostly for the ions' polarisation beyond it. The motion and its forces are only those within the cell. By the forces that set off that motion, the phonons' mean energy is 33 meV, and so the Huang–Rhys factor is 14. That makes the band 0.29 eV wide at half its height in the cold, and 0.39 eV at 300 K. The two states' parabolas cross 0.90 eV up, which is the classical barrier to capture without light. Any error in HSE06's gap passes into these energies. This capture is at the level (0/−1), 0.16 eV above the valence-band top and 1.76 eV below the conduction-band bottom. That isn't among the levels above, since the state at a charge of 0 misses being stable by 0.18 eV where it comes nearest. In that state the hole traps itself. 42% of its orbital is on one S, with 8% on another S nearby. The first S's 3 bonds to Sc, of 2.46 to 2.67 Å, lengthen by between 0.03 and 0.09 Å.", "With the Fermi level at the valence-band top, the formation energy is 2.41 eV at a charge of 0. By these runs that charge is never stable.", "Another form of this crystal is 4 meV per atom lower, so this one may be unstable to a distortion that this supercell can't hold."]}, "run_times": {"this_property": ["Our DFT code, r²SCAN single point (10 atoms, 36 k-points): 8 s on 4 vCPUs (AMD EPYC).", "Our DFT code, HSE06 single point with band energies (10 atoms, 80 k-points, bands at 2 k-points): 86 s on 16 vCPUs (AMD EPYC).", "Our DFT code, r²SCAN single point with band energies (10 atoms, 100 k-points, bands at 4 k-points): 8 s on 4 vCPUs (AMD EPYC).", "Our DFT code, r²SCAN DFPT Γ-point phonons, permittivity and Born charges with their ground state (10 atoms, 80 k-points, further k-points of its own for the field's response): 44 s on 16 vCPUs (AMD EPYC).", "pydefect, finite-size charge corrections, 18 runs: 2 to 3 s each on 4 vCPUs (AMD EPYC), summing to 40 s.", "Its runs, timed or not, include those on the perfect crystal, and any on an element, but not those behind its hull of competing phases."]}}